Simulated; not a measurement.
{"formula": "Cu3Mo2O10", "space_group": "P2_1/c", "property": "orbital make-up of the electronic states", "method": {"name": "r²SCAN, with Löwdin's projections of the states", "program": "our DFT code", "known_error": "In our tests on 61 crystals, our DFT code and VASP agreed within 0.05 eV on a centre and 1 point on a share nine times in ten, but another choice of orbitals often changes a share by 10 to 60% of itself, and typically moves a centre by 0.1 eV, or by 0.3 for an early metal's d and 0.7 for a metal's p."}, "notes": ["Our DFT code projects the states on free atoms' orbitals, made orthogonal by Löwdin's method, and our own script averages over energy, so counts and shares are approximate.", "A shell's centre is the mean energy of the middle 80% of its filled states, over all its element's atoms, and its marks are the means around their 10% and 90% points. Its count includes its share of the bonds, so a formally empty shell has one too.", "What a shell has below the lowest energy that is counted, as in the 2s bands of N, O and F, is left out, so its count can be short.", "Energies are from the valence-band top, and states are counted down to −12 eV. A shell may have gaps between its marks, so its centre is a mean and needn't be a level. Weight in a distant band can pull a mark far out, and the centre too.", "The shares of the highest filled and the lowest empty state are means over any states that are degenerate with them. Those within 0.3 eV can differ, since a flatter band nearby can outweigh that state.", "The rest of the states lies in shells that aren't named, such as most elements' outer s, or in no orbital, as between the atoms. Most metals' empty p shells aren't projected on, so their neighbours' counts and shares take in part of that weight.", "The remaining notes are on the crystal's structure and ground state.", "r²SCAN can choose the wrong magnetic order, or give one to a crystal that really has none."], "caution": "The crystal's structure or ground state is in some doubt; see the notes after the results.", "values": {"filled_shells": {"Cu 3d": {"electrons_per_atom": 9.0, "centre_eV": -2.79, "lower_mark_eV": -5.6, "upper_mark_eV": -1.0}, "Mo 4d": {"electrons_per_atom": 3.4, "centre_eV": -4.69, "lower_mark_eV": -6.1, "upper_mark_eV": -2.6}, "O 2p": {"electrons_per_atom": 4.8, "centre_eV": -3.31, "lower_mark_eV": -5.9, "upper_mark_eV": -1.1}}, "shares_within_0.3_eV_of_the_valence_band_top_percent": {"O 2p": 55, "Cu 3d": 38, "Mo 4d": 2, "the rest": 5}, "shares_within_0.3_eV_of_the_conduction_band_bottom_percent": {"O 2p": 48, "Cu 3d": 42, "Mo 4d": 4, "the rest": 6}, "shares_of_the_highest_filled_state_percent": {"O 2p": 57, "Cu 3d": 36, "Mo 4d": 2, "the rest": 5}, "shares_of_the_lowest_empty_state_percent": {"O 2p": 47, "Cu 3d": 41, "Mo 4d": 6, "the rest": 7}, "other_spins_edge_below_the_valence_band_top_eV": 0.36, "other_spins_edge_above_the_conduction_band_bottom_eV": 0.15, "top_and_bottom_have_opposite_spins": false}, "structure": {"cell": {"a": 5.393, "b": 13.6, "c": 7.559, "beta": 131.73}, "sites": [["Cu", "2a", 0, 0, 0], ["Cu", "4e", 0.3392, 0.0702, 0.5388], ["Mo", "4e", 0.4766, 0.6535, 0.4266], ["O", "4e", 0.0961, 0.6141, 0.1485], ["O", "4e", 0.1831, 0.1229, 0.056], ["O", "4e", 0.2476, 0.5181, 0.8154], ["O", "4e", 0.4696, 0.0928, 0.8413], ["O", "4e", 0.4779, 0.7213, 0.9566]], "relaxed_in": "r²SCAN", "starting_structure": "a calculated one from the Alexandria database"}, "ground_state": {"method": "r²SCAN", "program": "our DFT code", "energy_above_hull_meV_per_atom": 65, "magnetic_order": "ferromagnetic", "kind_of_order_is_decided_in_this_method": false}, "notes_on_the_results": {"notes": ["The remaining notes are on the crystal's structure and ground state.", "The magnetic order is undecided, since the lowest states are too close to rank with confidence.", "The gap depends on the order: in r²SCAN and on the same k-points, another state, with opposed spins and no net moment, has a gap that is 0.15 eV wider.", "In r²SCAN, a gap as narrow as this crystal's is often half the real one, or less."]}, "run_times": {"this_property": ["Our DFT code, r²SCAN single point with density of states (30 atoms, 90 k-points, 440-point k-mesh for the density of states, spin-polarised): 2.9 min on 16 vCPUs (AMD EPYC)."]}}